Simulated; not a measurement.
{"formula": "HfZrO4", "space_group": "P2_1", "property": "a dopant's or impurity's charge states, levels and formation energy", "of": {"defect": "C on Hf's site"}, "series": ["Guests on Hf's site in HfZrO4 (P2_1)", "C on Hf's site in different crystals"], "results": {"r²SCAN": {"method": {"name": "r²SCAN supercell at one k-point, searched from several starting structures in PBEsol, corrected for its size, and set against HSE06's band edges, with the energies of the states that are stable or nearly so from a larger supercell of 192 atoms", "program": "VASP 6.6.1 for the supercells and the alignment of the band edges, and our DFT code for the host's permittivities, gap in HSE06 and competing phases, with our own scripts for the search, the relaxations and the size correction", "known_error": "As it's run here, against 16 measured levels of s and p elements on a site (12 in Si or Ge), this method was 0.09 eV off on average, or 7% of the gap (34% at worst), where guessing mid-gap is 31% off. That passed our mark. It gave no value for 2 more. The tests of the method as it's run here weren't blind: the calculation, and our rules for which values count, were refined after results on those cases had been seen, though nothing was fitted to them. Localised holes have come out as much as 0.8 eV too deep, which for Zn in Ga₂O₃ was 108% of the measured depth. Formation energies were checked only for 8 interstitial 3d metals in Si, and were 0.43 eV (16%) from measured ones on average, and mostly too low.", "formation_energies": "They are VASP's, all lowered by 0.40 eV, which is our DFT code's difference from it on single points at a charge of 0, each with its own elements. That is because VASP's PAW files here are lighter. At a charge of −4 the shifted energy still lies about 0.18 eV below our DFT code's. The codes' difference can change with the guest's valence and bonds, so at another charge most of that shift may not apply."}, "values": {"host_band_gap_in_HSE06_eV": 5.71, "stable_charges": [3, 1, 0, -2, -3, -4], "further_charges_may_be_stable": true, "transition_levels": [{"charges": "+3/+1", "above_valence_band_eV": null, "below_conduction_band_eV": null}, {"charges": "+1/0", "rests_on": "the carrier's orbital in the distorted cell without it, which avoids self-interaction", "above_valence_band_eV": 0.98, "below_conduction_band_eV": 4.72, "kind": "hole localised at the defect"}, {"charges": "0/-2", "above_valence_band_eV": 4.11, "below_conduction_band_eV": 1.6}, {"charges": "-2/-3", "above_valence_band_eV": 4.64, "below_conduction_band_eV": 1.06}, {"charges": "-3/-4", "above_valence_band_eV": 4.81, "below_conduction_band_eV": 0.9}], "formation_energy_with_fermi_level_at_valence_band_top_eV": {"+3": -0.27, "+2": 0.4, "+1": 1.04, "0": 2.03, "-1": 6.65, "-2": 10.24, "-3": 14.89, "-4": 19.7}, "formation_energy_with_fermi_level_in_mid_gap_eV": 2.03, "growth_for_these_energies": {"favours_the_defect": "most", "chemical_potentials_from_elements_at_0_K_eV": {"C": -1.89, "Hf": -9.21}, "in_equilibrium_with": ["the phases into which the crystal would decompose, in its place", "solid CO₂ from the Materials Project", "solid HfO₂ from the Materials Project"]}, "unpaired_electrons": {"+3": 1, "+1": 1, "0": 0, "-2": 0, "-3": 1, "-4": 0}, "capture_of_a_carrier": {"charge_before": -3, "captures": "hole", "zero_phonon_line_eV": 4.64, "relaxation_energy_eV": 1.23, "mean_phonon_energy_meV": null, "huang_rhys_factor": null, "classical_barrier_to_nonradiative_capture_eV": null, "emission_peak_if_radiative_eV": 3.41, "emission_width_at_300_K_eV": null}}, "bader_charges": {"method": "Bader's partition of r²SCAN's density in our DFT code, on VASP's structures and spins, in units of e. They are usually much smaller than formal charges.", "by_the_cell's_charge": {"+4": {"guest": 2.32, "atom_that_it_replaces": 2.74, "nearest_neighbours": [{"element": "O", "count": 3, "mean_charge": -1.29, "in_the_perfect_crystal": -1.35}]}, "+3": {"guest": 2.33, "atom_that_it_replaces": 2.74, "nearest_neighbours": [{"element": "O", "count": 3, "mean_charge": -1.29, "in_the_perfect_crystal": -1.35}]}, "0": {"guest": 2.33, "atom_that_it_replaces": 2.74, "nearest_neighbours": [{"element": "O", "count": 3, "mean_charge": -1.3, "in_the_perfect_crystal": -1.35}]}, "−2": {"guest": 1.2, "atom_that_it_replaces": 2.74, "nearest_neighbours": [{"element": "O", "count": 2, "mean_charge": -1.32, "in_the_perfect_crystal": -1.35}]}, "−3": {"guest": 0.68, "atom_that_it_replaces": 2.74, "nearest_neighbours": [{"element": "O", "count": 2, "mean_charge": -1.29, "in_the_perfect_crystal": -1.35}]}, "−4": {"guest": 0.27, "atom_that_it_replaces": 2.74, "nearest_neighbours": [{"element": "O", "count": 2, "mean_charge": -1.25, "in_the_perfect_crystal": -1.35}]}}}, "second_code": {"method": "Our DFT code repeated the stable states in r²SCAN as single points on VASP's structures and spins, with its own PAW files and its own energies of the elements. It then searched each for a lower electronic state, with the spin free and the atoms held. The structures, the band edges, any change in a larger supercell and any hydrogen-like estimate are taken from the first calculation, so those aren't checked. For a localised carrier only the closed shell at its structure was repeated, since its energy is taken from that.", "levels_above_valence_band": {"(+1/0)": {"VASP_eV": 0.98, "dft_eV": 0.98, "difference_as_percent_of_the_gap": 0.0}, "(0/−2)": {"VASP_eV": 4.11, "dft_eV": 4.13, "difference_as_percent_of_the_gap": 0.5}, "(−2/−3)": {"VASP_eV": 4.64, "dft_eV": 4.73, "difference_as_percent_of_the_gap": 1.5}, "(−3/−4)": {"VASP_eV": 4.81, "dft_eV": 4.86, "difference_as_percent_of_the_gap": 0.8}}, "formation_energy_from_the_elements_in_mid_gap": {"VASP_eV": 9.75, "dft_eV": 9.35, "difference_as_percent": -4.1}, "search_by_charge": {"+4": "It found no state more than 0.05 eV lower.", "+3": "It found no state more than 0.05 eV lower.", "0": "It found no state more than 0.05 eV lower.", "−2": "It found no state more than 0.05 eV lower.", "−3": "It found no state more than 0.05 eV lower.", "−4": "It found no state more than 0.05 eV lower."}}, "g0w0": {"method": "Our DFT code ran G₀W₀ from r²SCAN, without spin–orbit coupling, on the host's own cell, with a k-mesh of 3×3×3, and on the defect's closed shells, with the supercell's 96 sites and one k-point. A closed shell's quasiparticle gives the level with the atoms held, and our own code corrects that for the cell's size, taking its charge as a point. VASP's energy of the relaxation that follows is added where an electron leaves, and subtracted where one arrives. A level that takes several electrons at once is the mean of its steps. These levels weren't converged in the cell's size or checked against measurements, and a d or f level can depend strongly on the functional from which G₀W₀ starts.", "host's_gap_eV": 6.01, "levels": {"(0/−2)": {"r²SCAN's_level_as_percent_of_HSE06's_gap": 72, "G₀W₀'s_level_above_its_valence_band_eV": 4.28, "as_percent_of_its_gap": 71, "steps": [{"from_charge": 0, "to_charge": -1, "G₀W₀'s_level_with_the_atoms_held_eV": 5.85, "r²SCAN's_relaxation_energy_eV": 0.79}, {"from_charge": -2, "to_charge": -1, "G₀W₀'s_level_with_the_atoms_held_eV": 1.11, "r²SCAN's_relaxation_energy_eV": 2.31, "change_in_a_larger_supercell_eV": 0.09}]}, "(−2/−3)": {"r²SCAN's_level_as_percent_of_HSE06's_gap": 81, "no_value_in_G₀W₀": "Some of the charge went to a band."}, "(−3/−4)": {"r²SCAN's_level_as_percent_of_HSE06's_gap": 84, "G₀W₀'s_level_above_its_valence_band_eV": 4.9, "as_percent_of_its_gap": 81, "steps": [{"from_charge": -4, "to_charge": -3, "G₀W₀'s_level_with_the_atoms_held_eV": 3.55, "r²SCAN's_relaxation_energy_eV": 1.3, "change_in_a_larger_supercell_eV": 0.05}]}}}}, "HSE06": {"method": {"name": "HSE06 supercell at one k-point, with the atoms relaxed from where r²SCAN left them after a search in PBEsol, and corrected for its size, with r²SCAN's changes of energy in a larger supercell of 192 atoms", "program": "Our DFT code, after the semilocal runs in VASP 6.6.1, with our own scripts for the search, the relaxations and the size correction", "known_error": "As it's run here, against 18 measured levels of s and p elements on a site (13 in Si or Ge), this method was 0.08 eV off on average, or 9% of the gap (36% at worst), and mostly too high, where guessing mid-gap is 32% off. That passed our mark. The tests of the method as it's run here weren't blind: the calculation, and our rules for which values count, were refined after results on those cases had been seen, though nothing was fitted to them. It usually binds a localised hole less deeply than the study in r²SCAN does."}, "values": {"host_band_gap_eV": 5.74, "stable_charges": [3, 2, 0, -2, -4], "further_charges_may_be_stable": true, "transition_levels": [{"charges": "+3/+2", "above_valence_band_eV": 0.75, "below_conduction_band_eV": 4.99}, {"charges": "+2/0", "above_valence_band_eV": 0.96, "below_conduction_band_eV": 4.78}, {"charges": "0/-2", "above_valence_band_eV": 4.3, "below_conduction_band_eV": 1.44}, {"charges": "-2/-4", "above_valence_band_eV": 4.93, "below_conduction_band_eV": 0.81}]}}, "DD-RSH-CAM": {"method": {"name": "DD-RSH-CAM supercell at one k-point, with the atoms relaxed from where r²SCAN left them after a search in PBEsol, and corrected for its size, with r²SCAN's changes of energy in a larger supercell of 192 atoms", "program": "Our DFT code, after the semilocal runs in VASP 6.6.1, with our own scripts for the search, the relaxations and the size correction", "known_error": "As it's run here, against 16 measured levels of s and p elements on a site (13 in Si or Ge), this method was 0.10 eV off on average, or 10% of the gap (42% at worst), and mostly too high, where guessing mid-gap is 31% off. That passed our mark. It gave no value for 2 more. The tests of the method as it's run here weren't blind: the calculation, and our rules for which values count, were refined after results on those cases had been seen, though nothing was fitted to them. Localised holes have come out over 1 eV too deep, which for Li in MgO is over 150% of the measured depth."}, "values": {"host_band_gap_eV": 6.72, "stable_charges": [3, 2, 1, 0, -2, -3, -4], "further_charges_may_be_stable": true, "transition_levels": [{"charges": "+3/+2", "above_valence_band_eV": 1.49, "below_conduction_band_eV": 5.23}, {"charges": "+2/+1", "above_valence_band_eV": 1.63, "below_conduction_band_eV": 5.09}, {"charges": "+1/0", "above_valence_band_eV": 1.7, "below_conduction_band_eV": 5.03}, {"charges": "0/-2", "above_valence_band_eV": 5.05, "below_conduction_band_eV": 1.67}, {"charges": "-2/-3", "above_valence_band_eV": 5.63, "below_conduction_band_eV": 1.09}, {"charges": "-3/-4", "above_valence_band_eV": 5.64, "below_conduction_band_eV": 1.08}], "capture_of_a_carrier": {"charge_before": 1, "captures": "electron", "zero_phonon_line_eV": 5.03, "relaxation_energy_eV": 1.42, "mean_phonon_energy_meV": 56, "huang_rhys_factor": 25.2, "classical_barrier_to_nonradiative_capture_eV": 2.28, "emission_peak_if_radiative_eV": 3.6, "emission_width_at_300_K_eV": 0.75}}}}, "agreement": "The functionals r²SCAN, HSE06 and DD-RSH-CAM agree that this defect can turn positive (a donor level) or negative (an acceptor level), but not on its charges: in r²SCAN it is stable at a charge of +3, +1, 0, −2, −3 and −4; in HSE06 at +3, +2, 0, −2 and −4; in DD-RSH-CAM at +3, +2, +1, 0, −2, −3 and −4. A level counts here however deep it is, and needn't dope the crystal. Further charges may be stable in each. Of the levels that can be compared, (+3/+2) differs most: HSE06 and DD-RSH-CAM put it 13% and 22% of the way up their gaps, and differ by 9% of the gap. Levels that aren't settled in r²SCAN are left out of this comparison, and may differ more. These results aren't independent: the hybrids start from r²SCAN's structures and spins, or from each other's, and try no other charge, and r²SCAN takes HSE06's band edges.", "formation_energy_from_the_elements_in_mid_gap": {"about": "The guest comes from its element at 0 K, and any atom that it replaces returns to its own, so no compound limits their chemical potentials. The Fermi level is in the middle of HSE06's gap, and each method has its own lowest charge there. The elements have r²SCAN's structures and magnetic orders in each method, but for weak moments and moves worth under 0.05 eV, and any change that r²SCAN found in a larger supercell is added in each. Unless it's noted otherwise, the r²SCAN and rev-vdW-DF2 values are VASP's, shifted by our DFT code's difference from it on single points in r²SCAN. The HSE06 value comes from the same code and supercells as its levels, with no dispersion forces. The rev-vdW-DF2 value comes from single points in VASP on r²SCAN's structures and spins, at each charge within 0.5 eV of the lowest in r²SCAN. HSE06's and rev-vdW-DF2's formation energies haven't been checked against measurements. HSE06's value rests on elemental Hf, and a hybrid is poorly suited to a metal with partly filled d bands. The shift of VASP's values is 0.40 eV downwards.", "r²SCAN": {"program": "VASP, shifted towards our DFT code", "charge": 0, "energy_eV": 9.35}, "HSE06": {"program": "our DFT code", "charge": 0, "energy_eV": 8.92, "by_charge_with_fermi_level_at_valence_band_top_eV": {"+3": 6.26, "+2": 7.01, "0": 8.92, "−2": 17.52, "−4": 27.37}}, "rev-vdW-DF2": {"program": "VASP, shifted towards our DFT code", "charge": 0, "energy_eV": 8.84}, "agreement": {"on_the_sign": "they agree", "spread_eV": 0.51, "spread_as_percent_of_the_mean_size": 6}}, "explaining_quantities": {"about": "These are for the first supercell, and the charges that came out stable, except those whose energy is only an estimate. Each functional relaxes from the last one's structure, and stops once it's predicted to gain under 8 meV more (16 in r²SCAN, after its first step), so distances may be a few hundredths of an Å off its own minimum, or still the last one's. One k-point can split bonds that should be equal, by as much as 6% for a soft centre in a narrow gap, and so a splitting of that size doesn't show a real distortion. A guest's move off its site may be false too. Orbitals are Kohn–Sham ones at the supercell's one k-point, which misses the band edges, and count from that functional's own valence-band top with no correction for the cell's charge, so they aren't transition levels. The nearest atoms needn't all be bonded.", "host_band_edges_on_r²SCAN's_structure_with_the_mean_potentials_aligned": {"r²SCAN": {"valence_band_top_eV": 0.0, "conduction_band_bottom_eV": 4.57}, "HSE06": {"valence_band_top_eV": -0.73, "conduction_band_bottom_eV": 4.98}}, "host_static_permittivity_in_r²SCAN_principal_values": [20.5, 24.6, 25.8], "r²SCAN": {"moments_and_shares": "within VASP's atomic spheres", "nearest_atoms_of_the_replaced_atom_Å": {"O": [2.03, 2.11, 2.13, 2.13, 2.14, 2.23, 2.25]}, "by_charge": {"+4": {"is_settled": false, "nearest_atoms_Å": {"O": [1.27, 1.31, 1.32, 2.3, 2.87, 2.88], "Zr": [2.81]}, "guest_off_its_site_Å": 1.31, "largest_move_of_a_host_atom_Å": 1.13, "the_cell's_moment_μB": 0, "highest_filled_orbital": {"eV": 0.2, "percent_on_the_guest": 0}, "lowest_empty_orbital": {"eV": 2.95, "percent_on_the_guest": 0}}, "+3": {"nearest_atoms_Å": {"O": [1.27, 1.31, 1.31, 2.68, 2.86, 2.9], "Zr": [2.83]}, "guest_off_its_site_Å": 1.28, "largest_move_of_a_host_atom_Å": 1.28, "the_cell's_moment_μB": 1, "moment_on_the_guest_μB": 0.0, "highest_filled_orbital": {"eV": -0.01, "percent_on_the_guest": 0}, "lowest_empty_orbital": {"eV": 0.64, "percent_on_the_guest": 0}}, "+1": {"nearest_atoms_Å": {"O": [1.27, 1.31, 1.31, 2.86, 2.88, 3.04], "Zr": [2.84]}, "guest_off_its_site_Å": 1.28, "largest_move_of_a_host_atom_Å": 0.41, "percent_of_the_trapped_carrier_on_the_guest": 0}, "0": {"no_atom_moved_in_this_functional": true, "nearest_atoms_Å": {"O": [1.27, 1.31, 1.32, 2.87, 2.87, 3.02], "Zr": [2.83]}, "guest_off_its_site_Å": 1.29, "largest_move_of_a_host_atom_Å": 0.41, "the_cell's_moment_μB": 0, "highest_filled_orbital": {"eV": 0.05, "percent_on_the_guest": 0}, "lowest_empty_orbital": {"eV": 4.3, "percent_on_the_guest": 13}}, "-2": {"nearest_atoms_Å": {"O": [1.29, 1.32, 2.63, 2.69, 2.73, 2.8], "Hf": [2.49]}, "guest_off_its_site_Å": 1.64, "largest_move_of_a_host_atom_Å": 1.04, "the_cell's_moment_μB": 0, "highest_filled_orbital": {"eV": 0.89, "percent_on_the_guest": 27}, "lowest_empty_orbital": {"eV": 4.54, "percent_on_the_guest": 18}}, "-3": {"nearest_atoms_Å": {"O": [1.35, 1.41, 2.65, 2.78, 2.88], "Zr": [2.37], "Hf": [2.86]}, "guest_off_its_site_Å": 1.59, "largest_move_of_a_host_atom_Å": 1.06, "the_cell's_moment_μB": 1, "moment_on_the_guest_μB": 0.33, "highest_filled_orbital": {"eV": 3.01, "percent_on_the_guest": 34}, "lowest_empty_orbital": {"eV": 4.46, "percent_on_the_guest": 14}}, "-4": {"nearest_atoms_Å": {"O": [1.37, 1.43, 2.7, 2.78], "Zr": [2.1, 2.62], "Hf": [2.4]}, "guest_off_its_site_Å": 1.63, "largest_move_of_a_host_atom_Å": 0.82, "the_cell's_moment_μB": 0, "highest_filled_orbital": {"eV": 2.75, "percent_on_the_guest": 22}, "lowest_empty_orbital": {"eV": 4.56, "percent_on_the_guest": 0}}}}, "HSE06": {"moments_and_shares": "Hirshfeld's and Voronoi's, in our DFT code", "nearest_atoms_of_the_replaced_atom_Å": {"O": [2.04, 2.12, 2.14, 2.14, 2.14, 2.23, 2.26]}, "by_charge": {"+4": {"is_settled": false, "nearest_atoms_Å": {"O": [1.26, 1.28, 1.3, 2.35, 2.87, 2.89], "Zr": [2.79]}, "guest_off_its_site_Å": 1.31, "largest_move_of_a_host_atom_Å": 1.11, "the_cell's_moment_μB": 0, "highest_filled_orbital": {"eV": 0.39, "percent_on_the_guest": 0}, "lowest_empty_orbital": {"eV": 5.34, "percent_on_the_guest": 0}}, "+3": {"nearest_atoms_Å": {"O": [1.26, 1.29, 1.29, 2.63, 2.86, 2.89], "Zr": [2.81]}, "guest_off_its_site_Å": 1.29, "largest_move_of_a_host_atom_Å": 1.35, "the_cell's_moment_μB": 1, "moment_on_the_guest_μB": 0.0, "highest_filled_orbital": {"eV": -0.01, "percent_on_the_guest": 0}, "lowest_empty_orbital": {"eV": 2.4, "percent_on_the_guest": 0}}, "+2": {"nearest_atoms_Å": {"O": [1.26, 1.29, 1.29, 2.7, 2.85, 2.93], "Zr": [2.8]}, "guest_off_its_site_Å": 1.3, "largest_move_of_a_host_atom_Å": 1.23, "the_cell's_moment_μB": 0, "highest_filled_orbital": {"eV": 0.23, "percent_on_the_guest": 0}, "lowest_empty_orbital": {"eV": 5.52, "percent_on_the_guest": 1}}, "0": {"nearest_atoms_Å": {"O": [1.26, 1.29, 1.3, 2.88, 2.89, 3.02], "Zr": [2.84]}, "guest_off_its_site_Å": 1.27, "largest_move_of_a_host_atom_Å": 0.43, "the_cell's_moment_μB": 0, "highest_filled_orbital": {"eV": 0.02, "percent_on_the_guest": 0}, "lowest_empty_orbital": {"eV": 5.59, "percent_on_the_guest": 11}}, "-2": {"nearest_atoms_Å": {"O": [1.29, 1.31, 2.64, 2.7, 2.73, 2.8], "Hf": [2.49]}, "guest_off_its_site_Å": 1.64, "largest_move_of_a_host_atom_Å": 1.03, "the_cell's_moment_μB": 0, "highest_filled_orbital": {"eV": 1.03, "percent_on_the_guest": 37}, "lowest_empty_orbital": {"eV": 5.77, "percent_on_the_guest": 14}}, "-4": {"nearest_atoms_Å": {"O": [1.38, 1.41, 2.69, 2.78], "Zr": [2.1, 2.6], "Hf": [2.39]}, "guest_off_its_site_Å": 1.65, "largest_move_of_a_host_atom_Å": 0.81, "the_cell's_moment_μB": 0, "highest_filled_orbital": {"eV": 3.17, "percent_on_the_guest": 33}, "lowest_empty_orbital": {"eV": 5.76, "percent_on_the_guest": 1}}}}, "DD-RSH-CAM": {"moments_and_shares": "Hirshfeld's and Voronoi's, in our DFT code", "nearest_atoms_of_the_replaced_atom_Å": {"O": [2.04, 2.11, 2.12, 2.12, 2.15, 2.24, 2.3]}, "by_charge": {"+4": {"is_settled": false, "nearest_atoms_Å": {"O": [1.26, 1.27, 1.3, 2.38, 2.84, 2.92], "Zr": [2.79]}, "guest_off_its_site_Å": 1.33, "largest_move_of_a_host_atom_Å": 1.13, "the_cell's_moment_μB": 0, "highest_filled_orbital": {"eV": 0.39, "percent_on_the_guest": 0}, "lowest_empty_orbital": {"eV": 6.57, "percent_on_the_guest": 2}}, "+3": {"nearest_atoms_Å": {"O": [1.26, 1.28, 1.28, 2.66, 2.84, 2.92], "Zr": [2.8]}, "guest_off_its_site_Å": 1.3, "largest_move_of_a_host_atom_Å": 1.39, "the_cell's_moment_μB": 1, "moment_on_the_guest_μB": 0.0, "highest_filled_orbital": {"eV": 0.01, "percent_on_the_guest": 0}, "lowest_empty_orbital": {"eV": 3.83, "percent_on_the_guest": 0}}, "+2": {"nearest_atoms_Å": {"O": [1.26, 1.27, 1.29, 2.74, 2.82, 2.95], "Zr": [2.78]}, "guest_off_its_site_Å": 1.31, "largest_move_of_a_host_atom_Å": 1.26, "the_cell's_moment_μB": 0, "highest_filled_orbital": {"eV": 0.17, "percent_on_the_guest": 0}, "lowest_empty_orbital": {"eV": 6.57, "percent_on_the_guest": 1}}, "+1": {"nearest_atoms_Å": {"O": [1.26, 1.27, 1.29, 2.85, 2.92, 3.09], "Zr": [2.81]}, "guest_off_its_site_Å": 1.29, "largest_move_of_a_host_atom_Å": 0.48, "the_cell's_moment_μB": 1, "moment_on_the_guest_μB": 0.0, "highest_filled_orbital": {"eV": -0.01, "percent_on_the_guest": 0}, "lowest_empty_orbital": {"eV": 3.73, "percent_on_the_guest": 0}}, "0": {"nearest_atoms_Å": {"O": [1.26, 1.27, 1.29, 2.86, 2.91, 3.06], "Zr": [2.82]}, "guest_off_its_site_Å": 1.29, "largest_move_of_a_host_atom_Å": 0.47, "the_cell's_moment_μB": 0, "highest_filled_orbital": {"eV": 0.01, "percent_on_the_guest": 0}, "lowest_empty_orbital": {"eV": 6.6, "percent_on_the_guest": 8}}, "-2": {"nearest_atoms_Å": {"O": [1.29, 1.29, 2.66, 2.7, 2.72, 2.8], "Hf": [2.52]}, "guest_off_its_site_Å": 1.65, "largest_move_of_a_host_atom_Å": 1.04, "the_cell's_moment_μB": 0, "highest_filled_orbital": {"eV": 1.24, "percent_on_the_guest": 40}, "lowest_empty_orbital": {"eV": 6.78, "percent_on_the_guest": 5}}, "-3": {"nearest_atoms_Å": {"O": [1.36, 1.4, 2.66, 2.81, 2.91], "Zr": [2.34], "Hf": [2.92]}, "guest_off_its_site_Å": 1.58, "largest_move_of_a_host_atom_Å": 1.06, "the_cell's_moment_μB": 1, "moment_on_the_guest_μB": 0.48, "highest_filled_orbital": {"eV": 3.69, "percent_on_the_guest": 45}, "lowest_empty_orbital": {"eV": 6.68, "percent_on_the_guest": 21}}, "-4": {"nearest_atoms_Å": {"O": [1.37, 1.38, 2.69, 2.79], "Zr": [2.09, 2.6], "Hf": [2.39]}, "guest_off_its_site_Å": 1.67, "largest_move_of_a_host_atom_Å": 0.81, "the_cell's_moment_μB": 0, "highest_filled_orbital": {"eV": 3.57, "percent_on_the_guest": 33}, "lowest_empty_orbital": {"eV": 6.75, "percent_on_the_guest": 1}}}}}, "structure": {"host": {"relaxed_in": "r²SCAN", "relaxed_by": "our DFT code", "cell": {"a": 5.051, "b": 5.078, "c": 5.266, "beta": 90.03}, "sites": [["Hf", "2a", 0.2324, 0, 0.032], ["Zr", "2a", 0.234, 0.501, 0.4687], ["O", "2a", 0.0368, 0.2497, 0.7328], ["O", "2a", 0.0386, 0.7501, 0.7708], ["O", "2a", 0.428, 0.1385, 0.3663], ["O", "2a", 0.4337, 0.6431, 0.1328]], "starting_structure": "an ordered model of a disordered alloy, made by putting other elements into a structure from the Materials Project or the Crystallography Open Database and relaxing it with the learned potential PET-OMat"}, "defect_in_r²SCAN": {"supercell_vectors_Å": [[-0.005, 0.0, 10.532], [10.099, 0.0, 5.265], [-0.002, 10.155, 5.266]], "the_16_nearest_atoms_from_the_guest_by_charge_Å": {"+4, not settled": [["O", 0.38, 0.63, -1.04], ["O", -0.04, -1.3, 0.08], ["O", -0.17, 0.67, 1.13], ["O", -2.28, -0.26, 0.13], ["Zr", 1.64, 0.12, 2.28], ["O", 2.44, 1.39, 0.61], ["O", 2.52, -1.16, 0.77], ["Hf", 1.59, -2.46, -0.86], ["O", -2.76, -0.84, -1.04], ["O", -2.79, 1.17, 0.53], ["O", 0.48, -1.71, -2.53], ["Hf", 1.52, 2.69, -0.77], ["O", 0.6, -1.63, 2.74], ["O", -0.18, 3.36, 0.06], ["Zr", -1.18, 2.66, 1.84], ["Zr", 1.45, 0.08, -3.17]], "+3": [["O", 0.39, 0.64, -1.02], ["O", -0.22, 0.61, 1.14], ["O", -0.06, -1.31, 0.04], ["O", -2.47, -0.86, -0.61], ["Zr", 1.63, 0.1, 2.31], ["O", 2.42, 1.39, 0.64], ["O", 2.54, -1.17, 0.78], ["O", -2.71, -1.17, 0.7], ["Hf", 1.63, -2.49, -0.83], ["O", 0.51, -1.72, -2.51], ["Hf", 1.52, 2.72, -0.74], ["O", -2.76, 1.49, 0.82], ["O", 0.56, -1.72, 2.7], ["Zr", -1.14, -2.45, 1.95], ["O", -0.19, 3.34, 0.1], ["Zr", 1.49, 0.08, -3.14]], "+1": [["O", 0.39, 0.65, -1.02], ["O", -0.07, -1.3, 0.02], ["O", -0.2, 0.61, 1.14], ["Zr", 1.63, 0.07, 2.32], ["O", 2.43, 1.37, 0.65], ["O", 2.5, -1.19, 0.81], ["O", -2.62, -1.26, 0.87], ["Hf", 1.61, -2.5, -0.81], ["O", 0.53, -1.77, -2.52], ["Hf", 1.53, 2.72, -0.71], ["O", -2.73, 1.49, 0.79], ["O", -2.33, -1.19, -1.89], ["O", 0.52, -1.71, 2.74], ["Zr", -1.25, -2.4, 1.92], ["O", -0.18, 3.37, 0.13], ["Zr", 1.49, 0.04, -3.13]], "0": [["O", 0.39, 0.65, -1.02], ["O", -0.06, -1.31, 0.02], ["O", -0.2, 0.62, 1.14], ["Zr", 1.61, 0.09, 2.33], ["O", 2.48, -1.17, 0.82], ["O", 2.43, 1.39, 0.65], ["O", -2.62, -1.22, 0.86], ["Hf", 1.61, -2.49, -0.83], ["O", 0.56, -1.78, -2.53], ["O", -2.24, -1.19, -1.93], ["Hf", 1.52, 2.74, -0.7], ["O", -2.75, 1.53, 0.8], ["O", 0.49, -1.7, 2.74], ["Zr", -1.28, -2.37, 1.91], ["O", -0.2, 3.39, 0.13], ["Zr", 1.49, 0.04, -3.12]], "-2": [["O", 0.07, 0.93, -0.89], ["O", -0.41, 0.43, 1.18], ["Hf", 0.98, -2.25, -0.43], ["O", 2.13, -1.04, 1.14], ["O", -0.85, -2.53, 0.31], ["O", 2.08, 1.53, 0.9], ["O", 0.16, -1.64, -2.26], ["Zr", 1.21, 0.21, 2.58], ["Zr", 1.13, 0.25, -2.82], ["O", 2.48, -0.95, -1.5], ["Hf", 1.14, 2.88, -0.43], ["O", -2.62, -1.0, -1.64], ["O", 2.4, 1.57, -1.7], ["O", -3.02, -1.06, 1.16], ["O", 0.13, -1.66, 3.0], ["Hf", 3.49, 0.27, -0.14]], "-3": [["O", 0.22, 0.75, -1.1], ["O", -0.51, 0.76, 1.07], ["Zr", 1.21, -0.04, 2.03], ["O", 2.25, 1.31, 0.5], ["O", 2.32, -1.33, 0.76], ["Hf", 1.11, -2.52, -0.76], ["O", -0.74, -2.79, -0.06], ["Hf", 1.25, 2.63, -0.79], ["O", 0.23, -1.82, -2.54], ["O", 0.19, -1.86, 2.58], ["O", -2.94, -1.3, 0.79], ["Zr", 1.19, 0.03, -3.11], ["O", 2.56, -1.2, -1.84], ["O", -0.45, 3.39, 0.03], ["O", -2.54, -1.24, -1.99], ["Zr", -1.58, -2.53, 1.76]], "-4": [["O", 0.58, -0.33, -1.2], ["O", -0.3, -1.03, 0.94], ["Zr", -0.98, 1.37, 1.25], ["Hf", 1.6, 1.55, -0.89], ["Zr", 1.56, -0.99, 1.85], ["O", 0.1, 2.7, -0.09], ["O", 2.75, 0.27, 0.3], ["O", -2.78, 0.44, 0.49], ["O", -2.26, 0.51, -2.4], ["O", 0.6, 2.22, 2.45], ["O", 2.51, -2.3, 0.48], ["O", 0.64, 2.15, -2.69], ["O", -0.22, -3.56, -0.27], ["O", -2.69, -2.32, 0.56], ["O", -2.04, 0.39, 2.97], ["O", 0.55, -0.25, 3.62]]}}}, "notes": {"on all the methods": ["Charges from +4 to −4 were calculated, in a supercell of 96 atoms whose images lie 10.5 Å apart. There, at one mean-value k-point, away from Γ, VASP relaxed 209 defect structures with PBEsol, and then, with r²SCAN, the best at each charge that the defect held. A relaxation stops, often at its first step in the second functional, once it is predicted to gain under 4 meV more in the first or 8 meV in the second (16 after its first step), and that gain is counted. One that runs out of steps may have up to 50 meV left. The size correction (after Kumagai and Oba) uses a static permittivity of 20 to 26 by axis. Of the structures in PBEsol, 96 began from random distortions, at charges of +4, +3, +2, +1, 0, −2, −3 and −4, and 14 of these came to no usable end. Where PBEsol left other forms near the best there, the lowest few were relaxed in r²SCAN too. Last, 17 in PBEsol began from the best structure of a nearby charge. That stage found no clearly lower state that is counted. Since the first supercell's size can decide between close structures, two more of them, at a charge of +4, were relaxed in r²SCAN in a larger one too. So was one that came of relaxing a winner's structure at a nearby charge in the first supercell, at a charge of +3. For the charge +4 such a structure lies 0.16 eV (3% of HSE06's gap) below the earlier choice there, and 0.10 eV above it in the first supercell. It takes that one's place in both cells. A structure that was replaced didn't go on to the hybrids, in which it could be the lower.", "An electron that might trap itself beside it wasn't sought.", "Only the nearest neighbours are listed, so longer bonds may be left out.", "Every value leaves out spin–orbit coupling, which in r²SCAN narrows the host's gap by 0.03 eV (1%).", "The host was relaxed with its symmetry kept. On a coarser k-mesh that both codes took, VASP's gap with the supercell's PAW files differs from our DFT code's in HSE06 by −0.027 eV (−0.5%), and in DD-RSH-CAM by −0.045 eV (−0.7%). The conduction-band bottom is set by our DFT code's gap, so depths below it from VASP's cells would change by as much against VASP's own.", "DD-RSH-CAM's share of exact exchange comes from the electronic permittivity in r²SCAN, and wasn't made self-consistent. Fitted to the screening in the random-phase approximation on r²SCAN's bands, its inverse range is 1.51 Å⁻¹.", "The search can still miss a lower structure. In 91 settled defects of a random sample, twelve further random starting structures at each charge that they held lowered the least energy at some Fermi level by over 0.1 eV in 11, in r²SCAN's first supercell. The median of those falls was 0.4 eV (17% of the gap), and the largest 1.9 eV. Counting unstable charges too, 27 of 424 states fell by over 0.1 eV. This record's values include no such further random structures.", "To scale any error here, 0.1 eV is 1.8% of this crystal's gap in HSE06. The tests and other runs of ours that the methods' notes cite mostly used earlier builds of the programs."], "on r²SCAN": ["Aligned by the mean electrostatic potential, HSE06's valence-band top lies 0.73 eV below r²SCAN's, and its conduction-band bottom 0.41 eV above r²SCAN's, whose gap is 4.57 eV with the supercell's settings. Unless it is said below, a deep level stays put while those edges move, so its depth changes by that edge's shift.", "With r²SCAN, VASP also relaxed the states that are stable or nearly so in a larger supercell, of 192 atoms whose images lie 14.3 Å apart, and corrected them likewise. That changed their energies by +0.13 eV at +4, +0.18 eV at +3, +0.03 eV at +2, +0.03 eV at +1, +0.01 eV at +1 with the hole trapped, 0.00 eV at 0, −0.01 eV at −1, +0.09 eV at −2, +0.10 eV at −3 and +0.15 eV at −4. The results include those changes, while the structures and the relaxation that follows a capture are the first cell's. Any other charge takes the change of the nearest one that was repeated without a trapped carrier, or of that one's earlier structure where the larger cell chose another. Counting from the valence-band top, and with the structures that the larger cell chose, the first cell alone gave (+4/+3) at 0.44 eV; (+3/+1) at 0.74 eV; (+1/0) at 1.00 eV; (0/−2) at 4.06 eV; (−2/−3) at 4.63 eV; (−3/−4) at 4.76 eV. Not all of that is settled.", "The level (+3/+1) isn't settled, since if the localised hole comes out too deep, it comes out too near the valence band. The crossing (+3/0) doesn't depend on that, and lies 0.76 eV above the valence-band top. At the level (+1/0) the hole is localised on a single O (one with 1 Hf and 2 Zr neighbours). Its energy is taken from the orbital that it empties, in the distorted cell with that orbital filled, since r²SCAN would spread it out, and moves with the valence-band top from r²SCAN to HSE06. The level (0/−2) takes more than one electron at once (negative U), and there the charge −1 lies 0.52 eV higher.", "At a charge of 0, it has 3 O at 1.27 to 1.32 Å, where Hf had 7 O at 2.03 to 2.25 Å (of which 4 O are now 3.02 to 3.50 Å away), and lies 1.3 Å off the site. At a charge of −2, it has 2 O at 1.29 to 1.32 Å, where Hf had 7 O at 2.03 to 2.25 Å (of which 5 O are now 2.69 to 3.72 Å away), and lies 1.6 Å off the site, and one O atom has moved 1.0 Å away from the defect's site. At a charge of −3, with one unpaired electron and 72% of the atoms' spin on one C and one Zr, it has 2 O at 1.35 to 1.41 Å, where Hf had 7 O at 2.03 to 2.25 Å (of which 5 O are now 2.88 to 3.75 Å away), and lies 1.6 Å off the site, and one O atom has moved 1.1 Å away from the defect's site. At a charge of +3, with one unpaired electron and 80% of the atoms' spin on two O, it has 3 O at 1.27 to 1.31 Å, where Hf had 7 O at 2.03 to 2.25 Å (of which 4 O are now 2.68 to 3.49 Å away), and lies 1.3 Å off the site, and one O atom has moved 1.3 Å off its site, and two O have formed a bond of 1.37 Å. At a charge of +4, it has 4 O at 1.27 to 2.30 Å, where Hf had 7 O at 2.03 to 2.25 Å (of which 3 O are now 3.07 to 3.60 Å away), and lies 1.3 Å off the site, and 2 O atoms have moved 1.0 to 1.1 Å off their sites, and two O have formed a bond of 1.39 Å. At a charge of +1 the defect has the localised hole. 64% of its orbital is on one O, with 18% on another O nearby. The first O's bond to Hf, of 2.06 Å, lengthens by 0.06 Å, and its 2 bonds to Zr, of 2.10 to 2.14 Å, lengthen by between 0.05 and 0.18 Å.", "These energies put the crystal 19 meV per atom above its competing phases of other formulas, which is within the functional's error, so it is taken as level with them, which narrows the chemical potentials' range or fixes them.", "At a charge of −3 the defect can capture a hole from the valence-band top, which frees 4.64 eV. The atoms then move, by 4.5 amu^½ Å in mass-weighted distance, and give 1.23 eV to phonons, so the emission peaks at 3.41 eV. Of that relaxation, 0.24 eV is the correction for the cell's size, mostly for the ions' polarisation beyond it. The motion and its forces are only those within the cell. Any error in HSE06's gap passes into these energies. So this capture's relaxation probably includes a step from one well to another, which one pair of parabolas doesn't describe, and no phonon energy, Huang–Rhys factor, barrier or width is given. The hole is taken from its band's edge, though by this method it first traps itself in this crystal, by 0.58 eV, which would lower the zero-phonon line by as much. In our tests of an earlier version of this method in GaN, emission peaks were 0.15 to 0.9 eV too low, or 4 to 26% of its gap.", "The search stops at a charge of −4, though the defect may have room for more electrons. So a level may be missing, and the formation energy too high where the Fermi level is high.", "At a charge of +4, some of the holes are in a bond between the host's own O atoms. In r²SCAN the lowest such bond that we found in the perfect crystal, calculated likewise, has its own level (+2/0) 0.51 eV above the valence-band top. The defect's state in r²SCAN lies only 0.14 eV lower than it would with such holes in such bonds far away, so they are taken as the host's, and that method counts no charge from +4 up. By this method a hole also traps itself in the perfect crystal, by 0.58 eV, so no more than the rest of its depth binds it to the defect. Whether a charge more positive than +3 is stable isn't known, since that turns on an energy that this method can't give.", "These numbers aren't settled, and are only for information. With the Fermi level at the valence-band top, the formation energy came out at −0.76 eV at a charge of +4. Counted from the valence-band top, the runs put the level (+4/+3) at 0.49 eV and the level (+3/+1) at 0.65 eV.", "O₂ is taken as no richer than at 1000 K and 1 bar, and all else is at 0 K. With the Fermi level less than 0.09 eV above the valence-band top, or less than 0.78 eV below the conduction-band bottom, its energy is below zero, so it would form until it had pushed the Fermi level back.", "The size correction reaches 1.5 eV in the first supercell, so the energy at a charge of −4 is less sure. The charge −3 is stable by only 0.08 eV, which is within this method's error, so it may not be stable at all. Its structure at a charge of −4 isn't described here, and may differ by bonds that are broken or made. HSE06 often makes so wide a gap too narrow, by a few tenths of an eV or, in the widest, by over 2 eV, so levels may lie further from one edge or both than is given, and one just inside the true gap may be missed. The edges' error also passes into the formation energies of charged states, and of those with a shallow or localised carrier.", "At a charge of +3, some of the holes are in a bond between the host's own O atoms. In r²SCAN the lowest such bond that we found in the perfect crystal, calculated likewise, has its own level (+2/0) 0.51 eV above the valence-band top.", "The chemical potentials rest on energies at 0 K in r²SCAN, by our DFT code, of the elements, the host and any competing phases, each relaxed within its symmetry and searched for lower magnetic states in small cells. Those phases were picked from lists of known and predicted crystals by earlier calculations and learned potentials' estimates, so one may have been missed. Unmeasured cells that seem to be only the host with a little of the guest weren't counted.", "The formation energy depends only on the difference between the two chemical potentials, and other pairs may give the same.", "The potentials depend on a compound that is made of molecules, and is counted as a solid at 0 K. If it's a gas in a real growth, the defect's cost could differ by an eV or more.", "Between the charges +4 and +3 this C's Bader charge changes by only 0.01 e, so the carriers that make that difference probably lie mostly on the host's atoms.", "Between the charges +3 and 0 this C's Bader charge changes by only 0.01 e, so the carriers that make that difference probably lie mostly on the host's atoms.", "This C has no valence electron left to give once the defect's charge is 0, so at +4 the further holes are on the host's atoms."], "on HSE06": ["Our DFT code then relaxed the perfect cell and ten of the defect's structures in HSE06, on the same lattice. The perfect cell's atoms moved by up to 0.02 Å, which gained 0.13 eV, and the defect's structures were given the same moves beforehand. The valence-band top and the gap of 5.74 eV are HSE06's by our DFT code for the crystal's own cell, whose atoms were relaxed likewise, but on a k-mesh and with its symmetry kept. That widened the gap by 0.03 eV.", "At a charge of +4, some of the holes are in a bond between the host's own O atoms. In HSE06 the lowest such bond that we found in the perfect crystal, calculated likewise, has its own level (+2/0) 0.65 eV above the valence-band top. The defect's state in HSE06 lies only 0.13 eV lower than it would with such holes in such bonds far away, so they are taken as the host's, and that method counts no charge from +4 up. Whether a charge more positive than +3 is stable isn't known.", "At each structure's end our DFT code searched for a lower electronic state, with the net spin free. The atoms were held in that search, so it can miss a state that is lower only once they have moved. For the states that count it found none more than 0.03 eV lower.", "With r²SCAN, VASP also relaxed the states that are stable or nearly so in a larger supercell, of 192 atoms whose images lie 14.3 Å apart, and corrected them likewise. That changed their energies by +0.13 eV at +4, +0.18 eV at +3, +0.03 eV at +2, +0.01 eV at +1, 0.00 eV at 0, −0.01 eV at −1, +0.09 eV at −2, +0.10 eV at −3 and +0.15 eV at −4. HSE06 wasn't run in that cell, and its energies at those charges are given the same changes. Any other charge takes the change of the nearest one that was repeated without a trapped carrier, or of that one's earlier structure where the larger cell chose another. Where its own hole is spread and not trapped, that state takes the change of the one without it.", "As the Fermi level rises through the gap, the defect's charge seems to go from +4 to +3, then +2, then 0, then −2, then −4. (+4/+3) isn't settled, and came out 0.68 eV above the valence-band top and 5.05 eV below the conduction-band bottom. (+3/+2) lies 0.75 eV above the valence-band top and 4.99 eV below the conduction-band bottom. (+2/0) lies 0.96 eV above the valence-band top and 4.78 eV below the conduction-band bottom. It takes more than one electron at once, but there the charge +1 lies 0.09 eV higher, so near that a negative U isn't shown. (0/−2) lies 4.30 eV above the valence-band top and 1.44 eV below the conduction-band bottom. It takes more than one electron at once (negative U), and there the charge −1 lies 0.57 eV higher. (−2/−4) lies 4.93 eV above the valence-band top and 0.81 eV below the conduction-band bottom. It takes more than one electron at once, but there the charge −3 lies 0.01 eV higher, so near that a negative U isn't shown.", "Counting from the valence-band top, the study from r²SCAN's energies, in HSE06's gap of 5.71 eV on r²SCAN's structure, has (+4/+3) at 0.49 eV; (+3/+1) unsettled at 0.65 eV; (+1/0) at 0.99 eV; (0/−2) at 4.11 eV; (−2/−3) at 4.64 eV; (−3/−4) at 4.81 eV. That study's energy at a charge of +1 isn't plain r²SCAN's, whose self-interaction tends to spread a carrier. The trapped hole's energy is taken from its orbital, as calculated in the same structure without that carrier. Not all of that study's levels are settled.", "At a charge of 0, it has 3 O at 1.26 to 1.30 Å, where Hf had 7 O at 2.04 to 2.26 Å (of which 4 O are now 3.02 to 3.51 Å away), and lies 1.3 Å off the site. At a charge of +2, it has 3 O at 1.26 to 1.29 Å, where Hf had 7 O at 2.04 to 2.26 Å (of which 4 O are now 2.70 to 3.52 Å away), and lies 1.3 Å off the site, and one O atom has moved 1.2 Å off its site, and two O have formed a bond of 1.45 Å. At a charge of −2, it has 2 O at 1.30 Å, where Hf had 7 O at 2.04 to 2.26 Å (of which 5 O are now 2.70 to 3.73 Å away), and lies 1.6 Å off the site, and one O atom has moved 1.0 Å away from the defect's site. At a charge of +3, with one unpaired electron and 89% of the atoms' spin on two O, it has 3 O at 1.26 to 1.29 Å, where Hf had 7 O at 2.04 to 2.26 Å (of which 4 O are now 2.63 to 3.52 Å away), and lies 1.3 Å off the site, and one O atom has moved 1.3 Å off its site, and two O have formed a bond of 1.31 Å. At a charge of +4, it has 4 O at 1.26 to 2.35 Å, where Hf had 7 O at 2.04 to 2.26 Å (of which 3 O are now 3.04 to 3.63 Å away), and lies 1.3 Å off the site, and 2 O atoms have moved 1.1 Å off their sites, and two O have formed a bond of 1.38 Å.", "The defect's own relaxation in HSE06 gained 0.19 eV at +4, 0.18 eV at +3, 0.09 eV at +2, 0.07 eV at +1, 0.06 eV at 0, 0.03 eV at −1, 0.03 eV at −2, 0.02 eV at −3 and 0.03 eV at −4. With self-interaction taken out, the study in r²SCAN traps a hole 0.99 eV from the valence-band top, at a charge of +1. Methods can differ by half an eV or more on such a carrier, even on one structure.", "The following capture's numbers are only for information, and aren't settled, since one of its two states isn't counted as stable. At a charge of +2 the defect can capture an electron from the conduction-band bottom, which frees 4.69 eV. The atoms then move, by 7.0 amu^½ Å in mass-weighted distance, and give 4.40 eV to phonons, so the emission peaks at 0.28 eV. Of that relaxation, 0.23 eV is the correction for the cell's size, mostly for the ions' polarisation beyond it. The motion and its forces are only those within the cell. By the forces that set off that motion, the phonons' mean energy is 28 meV, and so the Huang–Rhys factor is 159. That makes the band 0.82 eV wide at half its height in the cold, and 1.17 eV at 300 K. The two states' parabolas cross 0.00 eV up, which is the classical barrier to capture without light. Any error in HSE06's gap passes into these energies. This capture is at the level (+2/+1), 1.05 eV above the valence-band top and 4.69 eV below the conduction-band bottom. That isn't among the levels above, since the state at a charge of +1 misses being stable by 0.09 eV where it comes nearest. In that state, with one unpaired electron and 73% of the atoms' spin on one O, it has 3 O at 1.27 to 1.30 Å, where Hf had 7 O at 2.04 to 2.26 Å (of which 4 O are now 3.05 to 3.50 Å away), and lies 1.3 Å off the site.", "The search stops at a charge of −4, though the defect may have room for more electrons. So a level may be missing where the Fermi level is high.", "In the study in r²SCAN, but for the move of the valence-band top to HSE06's, the last hole at a charge of +3 and +2 is bound hardly more deeply, if at all, than one that traps itself in the perfect crystal, which gains 0.58 eV with its self-interaction avoided. So it may belong or pass to the host, and those charges may not be stable. HSE06 often makes so wide a gap too narrow, by a few tenths of an eV or, in the widest, by over 2 eV, so levels may lie further from one edge or both than is given, and one just inside the true gap may be missed.", "The search can miss holes that are trapped on separate anions, and the hybrid was given a further start for them only where its notes say so, on one choice of atoms. So a state with several holes may lie lower than any here, by some tenths of an eV or more, which would move or add levels on the valence band's side.", "At a charge of +3 or +2, some of the holes are in a bond between the host's own O atoms. In HSE06 the lowest such bond that we found in the perfect crystal, calculated likewise, has its own level (+2/0) 0.65 eV above the valence-band top. To move two of the defect's holes into one far away would cost 0.50 eV at +3 and 0.61 eV at +2.", "This C has no valence electron left to give once the defect's charge is 0, so at +2 and +4 the further holes are on the host's atoms."], "on DD-RSH-CAM": ["Our DFT code then relaxed the perfect cell and ten of the defect's structures in DD-RSH-CAM, on the same lattice. The perfect cell's atoms moved by up to 0.06 Å, which gained 0.25 eV, and the defect's structures were given the same moves beforehand. The valence-band top and the gap of 6.72 eV are DD-RSH-CAM's by our DFT code for the crystal's own cell, whose atoms were relaxed likewise, but on a k-mesh and with its symmetry kept. That widened the gap by 0.06 eV. DD-RSH-CAM's share of exact exchange falls from 100% at short range to 20% at long range, which is the inverse of the crystal's electronic permittivity, and is half way between at 0.3 Å. Where a band edge is made of d levels whose shell isn't full, DD-RSH-CAM's gap can be far too wide: by 1 to 3 eV in the monoxides from MnO to NiO (Liu et al., 2020, J. Phys.: Condens. Matter 32, 015502). In our tests it is 0.7 eV too wide in TiO₂, whose shell is empty, and in LiCoO₂, whose cobalt has no moment, it is 6.5 eV where HSE06 gives 4.2.", "At a charge of +4, some of the holes are in a bond between the host's own O atoms. In DD-RSH-CAM the lowest such bond that we found in the perfect crystal, calculated likewise, has its own level (+2/0) 1.34 eV above the valence-band top. The defect's state in DD-RSH-CAM lies only 0.07 eV lower than it would with such holes in such bonds far away, so they are taken as the host's, and that method counts no charge from +4 up. Whether a charge more positive than +3 is stable isn't known.", "At each structure's end our DFT code searched for a lower electronic state, with the net spin free. The atoms were held in that search, so it can miss a state that is lower only once they have moved. For the states that count it found none more than 0.03 eV lower.", "With r²SCAN, VASP also relaxed the states that are stable or nearly so in a larger supercell, of 192 atoms whose images lie 14.3 Å apart, and corrected them likewise. That changed their energies by +0.13 eV at +4, +0.18 eV at +3, +0.03 eV at +2, +0.01 eV at +1, 0.00 eV at 0, −0.01 eV at −1, +0.09 eV at −2, +0.10 eV at −3 and +0.15 eV at −4. DD-RSH-CAM wasn't run in that cell, and its energies at those charges are given the same changes. Any other charge takes the change of the nearest one that was repeated without a trapped carrier, or of that one's earlier structure where the larger cell chose another. Where its own hole is spread and not trapped, that state takes the change of the one without it.", "As the Fermi level rises through the gap, the defect's charge seems to go from +4 to +3, then +2, then +1, then 0, then −2, then −3, then −4. (+4/+3) isn't settled, and came out 1.27 eV above the valence-band top and 5.45 eV below the conduction-band bottom. (+3/+2) lies 1.49 eV above the valence-band top and 5.23 eV below the conduction-band bottom. (+2/+1) lies 1.63 eV above the valence-band top and 5.09 eV below the conduction-band bottom. (+1/0) lies 1.70 eV above the valence-band top and 5.03 eV below the conduction-band bottom. (0/−2) lies 5.05 eV above the valence-band top and 1.67 eV below the conduction-band bottom. It takes more than one electron at once (negative U), and there the charge −1 lies 0.58 eV higher. (−2/−3) lies 5.63 eV above the valence-band top and 1.09 eV below the conduction-band bottom. (−3/−4) lies 5.64 eV above the valence-band top and 1.08 eV below the conduction-band bottom.", "Counting from the valence-band top, the study from r²SCAN's energies, in HSE06's gap of 5.7 eV, has (+4/+3) at 0.49 eV; (+3/+1) unsettled at 0.65 eV; (+1/0) at 0.99 eV; (0/−2) at 4.11 eV; (−2/−3) at 4.64 eV; (−3/−4) at 4.81 eV. That puts (+4/+3) 5.21 eV, (+1/0) 4.72 eV, (0/−2) 1.60 eV, (−2/−3) 1.06 eV and (−3/−4) 0.90 eV below HSE06's conduction-band bottom. That study's energy at a charge of +1 isn't plain r²SCAN's, whose self-interaction tends to spread a carrier. The trapped hole's energy is taken from its orbital, as calculated in the same structure without that carrier. Not all of that study's levels are settled.", "At a charge of 0, it has 3 O at 1.26 to 1.29 Å, where Hf had 7 O at 2.04 to 2.30 Å (of which 4 O are now 3.06 to 3.55 Å away), and lies 1.3 Å off the site. At a charge of +1, with one unpaired electron and 81% of the atoms' spin on one O, it has 3 O at 1.26 to 1.29 Å, where Hf had 7 O at 2.04 to 2.30 Å (of which 4 O are now 3.09 to 3.54 Å away), and lies 1.3 Å off the site. At a charge of +2, it has 3 O at 1.26 to 1.29 Å, where Hf had 7 O at 2.04 to 2.30 Å (of which 4 O are now 2.74 to 3.56 Å away), and lies 1.3 Å off the site, and one O atom has moved 1.3 Å off its site, and two O have formed a bond of 1.44 Å. At a charge of −2, it has 2 O at 1.29 Å, where Hf had 7 O at 2.04 to 2.30 Å (of which 5 O are now 2.72 to 3.77 Å away), and lies 1.6 Å off the site, and one O atom has moved 1.0 Å away from the defect's site. At a charge of +3, with one unpaired electron and 68% of the atoms' spin on one O, it has 3 O at 1.26 to 1.28 Å, where Hf had 7 O at 2.04 to 2.30 Å (of which 4 O are now 2.66 to 3.55 Å away), and lies 1.3 Å off the site, and one O atom has moved 1.4 Å off its site, and two O have formed a bond of 1.30 Å.", "The defect's own relaxation in DD-RSH-CAM gained 0.42 eV at +4, 0.33 eV at +3, 0.21 eV at +2, 0.18 eV at +1, 0.15 eV at 0, 0.10 eV at −1, 0.17 eV at −2, 0.12 eV at −3 and 0.08 eV at −4. With self-interaction taken out, the study in r²SCAN traps a hole 0.99 eV from the valence-band top, at a charge of +1. Methods can differ by half an eV or more on such a carrier, even on one structure.", "At a charge of +1 the defect can capture an electron from the conduction-band bottom, which frees 5.03 eV. The atoms then move, by 3.0 amu^½ Å in mass-weighted distance, and give 1.42 eV to phonons, so the emission peaks at 3.60 eV. Of that relaxation, 0.30 eV is the correction for the cell's size, mostly for the ions' polarisation beyond it. The motion and its forces are only those within the cell. By the forces that set off that motion, the phonons' mean energy is 56 meV, and so the Huang–Rhys factor is 25. That makes the band 0.67 eV wide at half its height in the cold, and 0.75 eV at 300 K. The two states' parabolas cross 2.3 eV up, which is the classical barrier to capture without light. Any error in DD-RSH-CAM's gap passes into these energies. Stiff modes rule the phonons' mean energy, so the Huang–Rhys factor is a lower bound. This hybrid's light, as it's calculated here, wasn't checked against measurement.", "The search stops at a charge of −4, though the defect may have room for more electrons. So a level may be missing where the Fermi level is high.", "The charges +2, +1 and −3 are stable by 0.07 eV at most, which is within this method's error, so they may not all be stable. In the study in r²SCAN, the last hole at a charge of +3 and +2 is bound hardly more deeply, if at all, than one that traps itself in the perfect crystal, which gains 0.58 eV with its self-interaction avoided. So it may belong or pass to the host, and those charges may not be stable.", "The search can miss holes that are trapped on separate anions, and the hybrid was given a further start for them only where its notes say so, on one choice of atoms. So a state with several holes may lie lower than any here, by some tenths of an eV or more, which would move or add levels on the valence band's side.", "At a charge of +3 or +2, some of the holes are in a bond between the host's own O atoms. In DD-RSH-CAM the lowest such bond that we found in the perfect crystal, calculated likewise, has its own level (+2/0) 1.34 eV above the valence-band top. To move two of the defect's holes into one far away would cost 0.42 eV at +3 and 0.63 eV at +2.", "This C has no valence electron left to give once the defect's charge is 0, so at +2 the further holes are on the host's atoms."]}, "run_times": ["HSE06 single point, with a search for lower states, in our DFT code, 2 runs (96 atoms): 1,145 to 1,530 s each on 8 vCPUs (AMD EPYC, Intel Xeon).", "HSE06 relaxation, with a search for lower states, in our DFT code, 11 runs (96 atoms): 1,096 to 3,589 s each on 8 vCPUs (AMD EPYC, Intel Xeon).", "HSE06 band edges of the host in our DFT code (12 atoms): 17 s on 16 vCPUs (AMD EPYC).", "HSE06 relaxation of the host's own cell in our DFT code (12 atoms): 60 s on 8 vCPUs (Intel Xeon).", "HSE06 band edges of the host in our DFT code (12 atoms): 54 s on 8 vCPUs (Intel Xeon).", "DD-RSH-CAM single point, with a search for lower states, in our DFT code, 2 runs (96 atoms): 610 to 2,117 s each on 8 vCPUs (Intel Xeon).", "DD-RSH-CAM relaxation, with a search for lower states, in our DFT code, 11 runs (96 atoms): 2,108 to 9,124 s each on 8 vCPUs (AMD EPYC, Intel Xeon).", "DD-RSH-CAM band edges of the host in our DFT code (12 atoms): 31 s on 16 vCPUs (AMD EPYC).", "DD-RSH-CAM relaxation of the host's own cell in our DFT code (12 atoms): 119 s on 8 vCPUs (AMD EPYC).", "DD-RSH-CAM band edges of the host in our DFT code (12 atoms): 67 s on 8 vCPUs (AMD EPYC).", "HSE06 single point of a reference in our DFT code, 2 runs (2 to 4 atoms): 24 to 61 s each on 8 vCPUs (AMD EPYC).", "r²SCAN single point, with a search for lower states, in our DFT code, 8 runs (96 atoms): 109 to 422 s each on 8 vCPUs (AMD EPYC, Intel Xeon).", "r²SCAN single point of a reference in our DFT code, 2 runs (2 to 4 atoms): 4 to 7 s each on 8 vCPUs (AMD EPYC).", "G₀W₀ of the host in our DFT code (12 atoms): 27 s on 16 vCPUs (AMD EPYC).", "G₀W₀ of a doped supercell in our DFT code, 4 runs (96 atoms): 89 to 209 s each on 16 vCPUs (Intel Xeon)."]}